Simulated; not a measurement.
{"formula": "BaFeIrO6", "space_group": "P312", "property": "electric field gradients and quadrupole couplings", "method": {"name": "r²SCAN+U (U = 2.5 eV on Fe)", "program": "dft", "known_error": "These runs use the DFT code's usual PAW data, as the ground state did."}, "notes": ["The gradients are for atoms at rest. Vzz is the tensor's principal value of largest size. A coupling is the size of eQVzz/h, for the isotope's tabulated quadrupole moment Q (Stone, IAEA, INDC(NDS)-0833, 2021).", "Spin–orbit coupling is left out, which can move the gradients at and beside Ir. In our tests it moved some heavy elements' by next to nothing, and Bi's in Bi₂Se₃ by over half.", "The gradient at Ir depends on how its open d shell is filled, which spin–orbit coupling, left out here, can change. In our tests on four salts of Fe with nearly degenerate d orbitals, the splittings were mostly 1.6 to 3 times too large.", "The remaining notes are on the crystal's structure and ground state.", "The magnetic orders were compared without spin–orbit coupling, which is strong on Ir, and can change which is lowest.", "r²SCAN+U can choose the wrong magnetic order, or give one to a crystal that really has none."], "caution": "Some of these results are doubtful; see the notes after them.", "structure": {"cell": {"a": 5.245, "c": 5.638}, "sites": [["Ba", "1a", 0, 0, 0], ["Fe", "1d", "1/3", "2/3", 0.5], ["Ir", "1f", "2/3", "1/3", 0.5], ["O", "6l", 0.4005, 0.0134, 0.6927]], "relaxed_in": "r²SCAN+U (U = 2.5 eV on Fe)", "starting_structure": "a calculated one from the Alexandria database"}, "values": {"sites": {"Ba": {"Vzz_1e21_V_per_m2": -6.44, "asymmetry": 0.41, "isotope": "137Ba", "quadrupole_coupling_size_MHz": 36.8, "highest_NQR_line_MHz": 18.9}, "Fe": {"Vzz_1e21_V_per_m2": 4.64, "asymmetry": 0.31}, "Ir": {"Vzz_1e21_V_per_m2": -26.6, "asymmetry": 0.26, "Vzz_axis": "at 70° to its shortest bond (to O)", "isotope": "191Ir", "quadrupole_coupling_size_MHz": 525, "highest_NQR_line_MHz": 266}, "O": {"Vzz_1e21_V_per_m2": 7.81, "asymmetry": 0.09, "isotope": "17O", "quadrupole_coupling_size_MHz": 4.84, "highest_NQR_line_MHz": 1.45}}}, "ground_state": {"method": "r²SCAN+U", "program": "dft", "energy_above_hull_meV_per_atom": 63, "magnetic_order": "antiferromagnetic", "kind_of_order_is_decided_in_this_method": false}, "notes_on_the_results": {"notes": ["By Löwdin's projections in the DFT code, Ir's d orbitals hold 6.46 electrons, and dxy + dx²−y² − (dxz + dyz)/2 − dz² is −0.27, with z along the axis of Vzz. These counts move charge from anions to cations, so they compare only between sites with like neighbours, and to about 0.03 electron. A positive imbalance makes Vzz more positive, but uneven p orbitals, which aren't counted, often outweigh it.", "The gradient at Ir is less sure than the known error says.", "At Ba, Fe and O, a coarser mesh of k-points may change the gradient by up to a quarter, or by 0.04 × 10²¹ V/m² where it is small.", "The gradients are those of the magnetic state, whose order, uneven filling of the orbitals or slight distortion can give a site a gradient or an asymmetry that the structure's symmetry forbids. Where it makes a site's atoms differ, the largest is given. Vzz runs from +6.42 to +7.81 at O. An NQR line leaves out the hyperfine field of that order, which would split it.", "The remaining notes are on the crystal's structure and ground state.", "The magnetic order is undecided, since the lowest states are too close to rank with confidence.", "A distortion to a lower symmetry strains the crystal by up to 2.0% and shifts atoms by up to 0.07 Å, which is averaged out in the structure that is given.", "The electrons with a U may settle in several states, and this is the lowest that a search found in this cell.", "The crystal comes out as a metal with its U, which suits insulators: a U favours moments, and an order of charges or orbitals that would open a gap can be missed.", "We don't give the band gap with spin–orbit coupling, which is in doubt."]}, "run_times": {"this_property": ["r²SCAN+U single point with electric field gradients (18 atoms, 720 k-points, spin-polarised): 4.4 min on 16 vCPUs (Intel Xeon).", "r²SCAN+U single point with electric field gradients on a coarser k-mesh as a check (18 atoms, 384 k-points, spin-polarised): 2.4 min on 16 vCPUs (Intel Xeon).", "r²SCAN+U single point (18 atoms, 384 k-points, spin-polarised): 4.8 min on 16 vCPUs (Intel Xeon).", "Together these used 3.1 vCPU-hours."]}}